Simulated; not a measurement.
{"material": "I4/mmm Pt₂Si(101) on I4/mmm VNi₃(101)", "family": "joints between two conductors", "design": {"substrate": "VNi3", "film": "Pt2Si", "fit": 1}, "method": "One abrupt interface between two stoichiometric slabs in vacuum, at 0 K, with the film strained to the substrate. Indices are on the axes of each space group's standard setting. Each crystal was relaxed beforehand in r²SCAN+rVV10 in VASP. The learned potential PET-MAD ranked its faces and endings, and with D3 chose the arrangement, and but for magnetic metals and some other magnets set the film's thinning and inner displacements and each slab's far face, which DFT holds as they are. r²SCAN+rVV10 in our DFT code (PAW, 480 eV, dipole correction) relaxed up to 6 Å on each side of the interface, and the same atoms of each slab alone, for up to three pairs of endings. The values are those of the pair with the highest work of separation less the cost of its two cuts, which is the potential's less what the bare slabs gain in DFT.", "check_against_measurements": {"summary": "The works were compared with published values for 30 pairs. The 6 pairs of solid elements, whose values rest on estimated surface energies, were 0.27 J/m² off (root mean square), but the 24 of a metal on a carbide, nitride or boride, mostly measured as liquid drops and then raised by 28% (the median by which the solid metals' calculated surface energies exceed their liquids' measured surface tensions), were 1.3 J/m² too high on average, and their differences hardly beat predicting none (1.15 against 1.26 J/m²). The work functions of 41 faces, nearly all of elements, were 0.31 eV off, and 0.11 eV too low on average. Works between other compounds, and the distance, are unchecked. About a fifth of the library was added after this comparison: most of its magnets, ordered alloys and semimetals, every crystal of over 24 atoms, and those with Pr, Nd or a noble gas.", "properties": {"work of separation": {"bar": "missed, with an error in a change of 1.18 J/m², against a bar of 0.45 and 1.44 for predicting no change", "least_change_taken_as_resolved": "1.45 J/m²"}, "contact potential": {"bar": "missed, with an error in a change of 0.41 eV, against a bar of 0.30 and 0.82 for predicting no change", "least_change_taken_as_resolved": "0.45 eV"}}}, "warnings": ["Nothing tests how far the two crystals would react in time, or whether this interface could be grown. Other faces, endings or oxygen contents can give very different values."], "caution": "Some of these results are doubtful; see the notes after them.", "substrate": {"formula": "VNi3", "space_group": "I4/mmm", "lattice_lengths_A": [3.484, 3.484, 7.109], "face": "(101)", "cells_in_the_ending": 1, "outer_planes_before_relaxing": "Ni, V at 0.8 Å, Ni at 1.6 Å, Ni at 2.3 Å", "on_the_relaxed_bare_face": "each element's outermost atom lies at a depth of 0.0 Å for Ni and 0.8 Å for V", "bare_work_function_eV": 4.76}, "film": {"formula": "Pt2Si", "space_group": "I4/mmm", "lattice_lengths_A": [3.938, 3.938, 5.954], "face": "(101)", "cells_in_the_ending": 1, "outer_planes_before_relaxing": "Pt, Si at 0.8 Å, Pt at 1.6 Å", "on_the_relaxed_bare_face": "each element's outermost atom lies at a depth of 0.0 Å for Pt and 0.5 Å for Si", "note": "The lattice lengths are the unstrained crystal's, and the bare levels the strained film's.", "bare_work_function_eV": 4.96}, "fit": "4 cells of Pt₂Si(101) on 4 of VNi₃(101), with [10-1] along [010], in 55.2 Å² and 112 atoms; the film is strained by +0.5% and −2.4% in the plane and +1.1% along its normal", "values": {"work_of_separation_J_per_m2": 4.19, "shortest_distance_across_A": 2.23, "contact_potential_eV": 0.19}, "standard_errors": {}, "definitions": {"work_of_separation_J_per_m2": "The energy to part the interface into two relaxed slabs, with the film still strained.", "shortest_distance_across_A": "The shortest distance between an atom of the substrate and one of the film.", "contact_potential_eV": "The film's work function less the substrate's, on the bare faces that join."}, "search": ["the learned potential PET-MAD, with D3's dispersion, relaxed 30 placings of 3 pairs of endings, and has a work of separation of 4.46 J/m² for this one", "VNi₃ ends, before relaxing and in one cell of its face, in Ni, V at 0.8 Å, Ni at 1.6 Å, Ni at 2.3 Å", "Pt₂Si ends, before relaxing and in one cell of its face, in Pt, Si at 0.8 Å, Pt at 1.6 Å"], "other_endings": ["in the same DFT with VNi₃ ending in Ni, Ni at 0.8 Å, V at 1.6 Å, Ni at 2.3 Å, which ranks 0.24 J/m² behind: contact potential +0.30 eV and work of separation 3.96 J/m², with a bare work function of 4.66 eV for VNi₃ and Si–Ni nearest across (its joined cell's furthest atom, of Ni, moved 2.53 Å; less sure, for a rearranged joined cell)", "in the same DFT with VNi₃ ending in V, Ni at 0.8 Å, Ni at 1.6 Å, Ni at 2.3 Å, which ranks 0.51 J/m² behind: contact potential +1.32 eV and work of separation 3.76 J/m², with a bare work function of 3.63 eV for VNi₃ and Pt–V nearest across (its joined cell's furthest atom, of V, moved 0.83 Å)"], "bonding": "shortest distance across 2.23 Å (Si–Ni, the film's atom first); contacts within 1.17 times their covalent radii and 0.7 Å of both atoms' shortest: Si–Ni 7.3 per nm² at 2.23–2.59 Å, Pt–Ni 23.6 per nm² at 2.44–2.84 Å, Pt–V 10.9 per nm² at 2.46–2.96 Å, Si–V 3.6 per nm² at 2.85–2.92 Å", "structure": {"cell_A": [[-6.968, 0.0, 0.0], [0.0, -7.917, 0.0], [0.0, 0.0, 38.4]], "symbols": "Ni Ni V Ni Ni Ni V Ni Ni Ni V Ni Ni Ni V Ni Ni Ni V Ni Ni Ni V Ni Ni Ni V Ni Ni Ni V Ni Ni Ni V Ni Ni Ni V Ni Ni Ni V Ni Ni Ni V Ni Ni Ni V Ni Ni Ni V Ni Ni Ni V Ni Ni Ni V Ni Pt Si Pt Pt Si Pt Pt Si Pt Pt Si Pt Pt Si Pt Pt Si Pt Pt Si Pt Pt Si Pt Pt Si Pt Pt Si Pt Pt Si Pt Pt Si Pt Pt Si Pt Pt Si Pt Pt Si Pt Pt Si Pt", "substrate_atoms": 64, "positions_from_the_learned_potential_A": [[-3.48, -1.41, 7.07], [-1.74, -3.0, 7.85], [-1.74, -0.61, 8.47], [-3.48, -2.22, 9.36], [-1.74, -3.82, 10.12], [-1.74, -1.45, 10.86], [-3.48, -3.06, 11.65], [-3.48, -0.7, 12.42], [-1.74, -2.3, 13.2], [-3.48, -3.9, 13.99], [-3.48, -1.55, 14.75], [-1.69, -3.16, 15.56], [-1.66, -0.79, 16.35], [-3.43, -2.41, 16.97], [-5.13, -3.88, 17.82], [-1.99, -1.63, 18.66], [-1.74, -5.37, 7.07], [-6.97, -6.96, 7.85], [-6.97, -4.56, 8.47], [-1.74, -6.18, 9.36], [-6.97, -7.77, 10.12], [-6.97, -5.41, 10.86], [-1.74, -7.02, 11.65], [-1.74, -4.66, 12.42], [-6.97, -6.26, 13.2], [-1.74, -7.87, 13.98], [-1.72, -5.49, 14.72], [-0.01, -7.12, 15.54], [-6.96, -4.73, 16.41], [-1.76, -6.33, 16.98], [-3.43, -7.9, 17.68], [-1.58, -6.37, 19.29], [-0.0, -1.41, 7.07], [-5.23, -3.0, 7.85], [-5.22, -0.61, 8.47], [-0.0, -2.22, 9.36], [-5.23, -3.82, 10.12], [-5.23, -1.45, 10.86], [-0.0, -3.06, 11.65], [0.0, -0.7, 12.42], [-5.23, -2.3, 13.2], [-6.96, -3.91, 13.98], [-6.97, -1.57, 14.76], [-5.25, -3.15, 15.54], [-5.27, -0.8, 16.35], [-0.0, -2.37, 17.25], [-1.73, -4.03, 17.94], [-4.9, -1.63, 18.65], [-5.23, -5.37, 7.07], [-3.48, -6.96, 7.85], [-3.48, -4.56, 8.47], [-5.23, -6.18, 9.36], [-3.48, -7.77, 10.12], [-3.48, -5.41, 10.86], [-5.23, -7.02, 11.65], [-5.23, -4.66, 12.42], [-3.48, -6.26, 13.2], [-5.24, -7.87, 13.98], [-5.25, -5.51, 14.74], [-3.5, -7.11, 15.46], [-3.49, -4.75, 16.31], [-5.28, -6.4, 17.0], [-0.05, -7.88, 18.03], [-3.71, -5.73, 18.56], [-2.41, -1.94, 31.33], [-1.24, -3.92, 30.81], [-3.57, -3.92, 29.84], [-1.24, -3.92, 28.25], [-3.54, -3.92, 27.42], [-2.37, -1.94, 26.6], [-3.42, -3.92, 24.95], [-2.24, -1.94, 24.12], [-1.06, -3.92, 23.28], [-2.21, -1.93, 21.72], [-1.03, -7.91, 20.79], [-3.3, -3.72, 20.0], [-5.89, -3.92, 31.33], [-4.72, -5.9, 30.81], [-0.08, -5.9, 29.84], [-4.73, -5.9, 28.25], [-0.06, -5.9, 27.42], [-5.86, -3.92, 26.6], [-6.9, -5.9, 24.95], [-5.75, -3.92, 24.12], [-4.58, -5.89, 23.31], [-5.73, -3.93, 21.68], [-4.61, -1.92, 20.9], [-6.26, -5.55, 19.21], [-2.41, -5.9, 31.33], [-1.24, -7.88, 30.81], [-3.57, -7.88, 29.84], [-1.24, -7.88, 28.25], [-3.54, -7.88, 27.42], [-2.37, -5.9, 26.6], [-3.42, -7.88, 24.95], [-2.26, -5.88, 24.14], [-1.07, -7.86, 23.29], [-2.25, -5.85, 21.72], [-0.94, -4.17, 20.59], [-3.45, -7.87, 20.19], [-5.89, -7.88, 31.33], [-4.72, -1.94, 30.81], [-0.08, -1.94, 29.84], [-4.73, -1.94, 28.25], [-0.06, -1.94, 27.42], [-5.86, -7.88, 26.6], [-6.9, -1.94, 24.95], [-5.74, -7.87, 24.12], [-4.55, -1.94, 23.33], [-5.76, -7.81, 21.68], [-4.52, -5.81, 20.8], [-6.92, -2.0, 20.06]], "relaxed_positions_A": [[-3.48, -1.41, 7.07], [-1.74, -3.0, 7.85], [-1.74, -0.61, 8.47], [-3.48, -2.22, 9.36], [-1.74, -3.82, 10.12], [-1.74, -1.45, 10.86], [-3.48, -3.06, 11.65], [-3.48, -0.7, 12.42], [-1.74, -2.3, 13.2], [-3.48, -3.9, 14.01], [-3.48, -1.54, 14.77], [-1.69, -3.15, 15.57], [-1.66, -0.79, 16.37], [-3.43, -2.41, 17.03], [-5.16, -3.85, 17.84], [-1.97, -1.58, 18.68], [-1.74, -5.37, 7.07], [-6.97, -6.96, 7.85], [-6.97, -4.56, 8.47], [-1.74, -6.18, 9.36], [-6.97, -7.77, 10.12], [-6.97, -5.41, 10.86], [-1.74, -7.02, 11.65], [-1.74, -4.66, 12.42], [-6.97, -6.26, 13.2], [-1.74, -7.87, 14.0], [-1.72, -5.48, 14.73], [-0.01, -7.1, 15.55], [-6.95, -4.72, 16.42], [-1.75, -6.33, 17.0], [-3.45, -7.88, 17.69], [-1.59, -6.31, 19.33], [-0.0, -1.41, 7.07], [-5.23, -3.0, 7.85], [-5.22, -0.61, 8.47], [-0.0, -2.22, 9.36], [-5.23, -3.82, 10.12], [-5.23, -1.45, 10.86], [-0.0, -3.06, 11.65], [0.0, -0.7, 12.42], [-5.23, -2.3, 13.2], [-6.96, -3.91, 13.99], [-6.97, -1.56, 14.76], [-5.25, -3.15, 15.55], [-5.28, -0.8, 16.36], [-0.0, -2.35, 17.27], [-1.72, -4.03, 17.93], [-4.91, -1.59, 18.68], [-5.23, -5.37, 7.07], [-3.48, -6.96, 7.85], [-3.48, -4.56, 8.47], [-5.23, -6.18, 9.36], [-3.48, -7.77, 10.12], [-3.48, -5.41, 10.86], [-5.23, -7.02, 11.65], [-5.23, -4.66, 12.42], [-3.48, -6.26, 13.2], [-5.24, -7.87, 13.99], [-5.24, -5.51, 14.75], [-3.49, -7.1, 15.48], [-3.5, -4.75, 16.34], [-5.28, -6.39, 17.04], [-0.04, -7.81, 18.05], [-3.72, -5.71, 18.6], [-2.41, -1.93, 31.39], [-1.24, -3.91, 30.86], [-3.57, -3.91, 29.9], [-1.24, -3.91, 28.31], [-3.55, -3.91, 27.48], [-2.37, -1.94, 26.65], [-3.42, -3.91, 25.0], [-2.23, -1.93, 24.17], [-1.07, -3.91, 23.33], [-2.2, -1.93, 21.75], [-1.02, -7.9, 20.79], [-3.25, -3.73, 20.04], [-5.89, -3.91, 31.39], [-4.72, -5.89, 30.86], [-0.09, -5.89, 29.9], [-4.73, -5.89, 28.31], [-0.06, -5.89, 27.48], [-5.86, -3.92, 26.65], [-6.9, -5.89, 25.0], [-5.75, -3.91, 24.16], [-4.6, -5.9, 23.36], [-5.7, -3.93, 21.71], [-4.58, -1.94, 20.93], [-6.25, -5.52, 19.27], [-2.41, -5.89, 31.39], [-1.24, -7.87, 30.86], [-3.57, -7.87, 29.9], [-1.24, -7.87, 28.31], [-3.55, -7.87, 27.48], [-2.37, -5.89, 26.65], [-3.42, -7.87, 25.0], [-2.25, -5.88, 24.18], [-1.07, -7.85, 23.33], [-2.29, -5.84, 21.77], [-0.92, -4.19, 20.66], [-3.42, -7.88, 20.21], [-5.89, -7.87, 31.39], [-4.72, -1.93, 30.86], [-0.09, -1.94, 29.9], [-4.73, -1.94, 28.31], [-0.06, -1.93, 27.48], [-5.86, -7.87, 26.65], [-6.9, -1.94, 25.0], [-5.75, -7.88, 24.14], [-4.55, -1.94, 23.37], [-5.76, -7.83, 21.68], [-4.54, -5.83, 20.85], [-6.91, -2.03, 20.09]], "largest_force_eV_per_A": 0.018}, "notes_on_the_results": {"warnings": ["The joined cell has rearranged, moving an atom of Ni in VNi₃ by 1.9 Å, and another search could end elsewhere."]}, "run_times": ["structure search with the learned potential PET-MAD and D3 (112 atoms): 228 s on 16 vCPUs (Intel Xeon).", "r²SCAN+rVV10 relaxation of a slab in our DFT code, 7 runs (48 to 112 atoms): 33 to 416 s each on 16 vCPUs (AMD EPYC, Intel Xeon).", "r²SCAN+rVV10 single point of a slab in our DFT code, 7 runs (48 to 112 atoms): 58 to 535 s each on 16 vCPUs (AMD EPYC, Intel Xeon)."]}